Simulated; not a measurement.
{"formula": "SrAc2H4S2", "space_group": "I4/mmm", "property": "phonon spectrum", "method": {"name": "harmonic phonons by finite displacements in r²SCAN", "program": "The DFT code for the forces and phonopy 4.13 for the interpolation, with our own scripts for the force constants and sums", "known_error": "In our tests of r²SCAN on insulators without moments, the highest optical frequency at Γ, without any longitudinal shift, was typically 1.3% from the measured one (91 crystals) and the entropy at 298 K 1.2% (62), with nine in ten within about 6 and 4%, but one soft polar mode was 30% too low."}, "notes": ["The force constants are from frozen waves at 10 distinct wavevectors, on a superlattice that is at least 11 Å across.", "The LO–TO splitting is from Born charges and ε∞ found by perturbation theory with r²SCAN.", "The sums over the modes are given whether or not the crystal survives to each temperature, and leave out anharmonicity and thermal expansion.", "An instability between the calculated wavevectors could be missed, as could a weak one to a uniform strain.", "The Debye temperature is that of a Debye spectrum with the same mean frequency, and can lie far from the usual one, which rests on the sound waves.", "The dispersion's lines are in the reciprocal axes of the conventional cell, and run from Γ up to the wave that doubles the primitive cell. At ζ = 0 the longitudinal modes have their shift for that direction.", "Wavevectors q are in the reciprocal axes of the conventional cell.", "The vibrations are calculated without spin–orbit coupling, which can shift them with such heavy atoms.", "The remaining notes are on the crystal's structure and ground state.", "The gap in r²SCAN is typically 20 to 30% too narrow, by our tests."], "structure": {"cell": {"a": 4.202, "c": 19.559}, "sites": [["Sr", "2a", 0, 0, 0], ["Ac", "4e", 0, 0, 0.3465], ["H", "8g", 0, 0.5, 0.0714], ["S", "4e", 0, 0, 0.1904]], "relaxed_in": "r²SCAN", "starting_structure": "a calculated one, made by putting other elements into a structure from the Materials Project or the Crystallography Open Database and relaxing it with the learned potential PET-OMat"}, "values": {"has_imaginary_modes": false, "highest_frequency_cm-1": 1039, "optical_frequencies_at_gamma_cm-1": [58, 58, 100, 100, 100, 107, 194, 194, 212, 217, 217, 225, 595, 595, 641, 641, 734, 832, 872, 872, 896, 910, 910, 1039], "frequencies_at_zone_boundary_cm-1": {"q = (0, 0, 1)": [37, 37, 44, 44, 49, 74, 101, 101, 128, 194, 194, 218, 218, 224, 263, 594, 594, 641, 641, 729, 875, 875, 898, 908, 908, 1017, 1037], "q = (1/2, 0, 1/2)": [69, 76, 77, 81, 86, 95, 134, 137, 147, 183, 186, 215, 215, 245, 251, 589, 672, 693, 749, 763, 784, 860, 878, 896, 899, 909, 1009], "q = (1/2, 1/2, 0)": [78, 78, 89, 95, 99, 100, 104, 149, 149, 194, 196, 200, 201, 235, 235, 476, 547, 767, 771, 777, 825, 859, 873, 888, 891, 914, 1018]}, "dispersion_cm-1": {"(ζ, 0, 0)": {"ζ = 0": [0, 0, 0, 58, 58, 100, 100, 100, 107, 193, 212, 217, 217, 225, 245, 595, 595, 641, 734, 765, 832, 872, 896, 910, 910, 919, 1039], "ζ = 1/2": [73, 73, 76, 77, 89, 95, 132, 139, 147, 182, 187, 215, 215, 245, 252, 589, 672, 693, 752, 761, 784, 860, 878, 896, 899, 909, 1009], "ζ = 1": [37, 37, 44, 44, 49, 74, 101, 101, 128, 194, 194, 218, 218, 224, 263, 594, 594, 641, 641, 729, 875, 875, 898, 908, 908, 1017, 1037]}, "(ζ, ζ, 0)": {"ζ = 0": [0, 0, 0, 58, 58, 100, 100, 100, 107, 193, 212, 217, 217, 225, 245, 595, 595, 641, 734, 765, 832, 872, 896, 910, 910, 919, 1039], "ζ = 1/4": [62, 68, 78, 81, 85, 107, 119, 125, 129, 189, 195, 199, 225, 229, 250, 545, 604, 705, 749, 788, 819, 862, 872, 893, 910, 910, 1019], "ζ = 1/2": [78, 78, 89, 95, 99, 100, 104, 149, 149, 194, 196, 200, 201, 235, 235, 476, 547, 767, 771, 777, 825, 859, 873, 888, 891, 914, 1018]}, "(0, 0, ζ)": {"ζ = 0": [0, 0, 0, 58, 58, 100, 100, 100, 119, 193, 193, 217, 217, 225, 263, 595, 595, 641, 641, 734, 872, 872, 896, 910, 910, 1016, 1039], "ζ = 1/2": [21, 21, 30, 54, 54, 88, 101, 101, 125, 193, 193, 217, 217, 225, 263, 594, 594, 641, 641, 732, 873, 873, 897, 909, 909, 1016, 1038], "ζ = 1": [37, 37, 44, 44, 49, 74, 101, 101, 128, 194, 194, 218, 218, 224, 263, 594, 594, 641, 641, 729, 875, 875, 898, 908, 908, 1017, 1037]}}, "density_of_states": {"bin_width_cm-1": 100, "percent_of_modes": [20, 22, 14, 0, 0, 4, 5, 10, 15, 7, 4]}, "mean_frequency_cm-1": 438, "mean_frequency_by_element_cm-1": {"Sr": 114, "Ac": 92, "H": 804, "S": 212}, "debye_temperature_of_the_mean_frequency_K": 840, "widest_gap_cm-1": 213, "branch_groups": [{"branches": 9, "range_cm-1": [0, 149], "kinetic_energy_percent": {"Ac": 64, "Sr": 33}}, {"branches": 6, "range_cm-1": [182, 263], "kinetic_energy_percent": {"S": 95}}, {"branches": 12, "range_cm-1": [476, 1039], "kinetic_energy_percent": {"H": 100}}], "zero_point_energy_meV_per_atom": 81.4, "vibrational_free_energy_meV_per_atom": {"50 K": 81, "100 K": 78, "200 K": 65, "298 K": 46, "600 K": -47, "1000 K": -222}, "vibrational_entropy_J_per_K_mol_atoms": {"50 K": 2.8, "100 K": 8.0, "200 K": 16.1, "298 K": 22.3, "600 K": 36.0, "1000 K": 47.7}, "isochoric_heat_capacity_J_per_K_mol_atoms": {"50 K": 5.2, "100 K": 9.8, "200 K": 13.9, "298 K": 16.9, "600 K": 21.9, "1000 K": 23.7}, "isochoric_specific_heat_at_298_K_J_per_g_K": 0.25, "mean_on_site_force_constant_N_per_m": {"Sr": 83, "Ac": 137, "H": 39, "S": 91}, "rms_displacement_along_one_axis_at_298_K_Å": {"Sr": 0.096, "Ac": 0.077, "H": 0.161, "S": 0.088}, "rms_displacement_along_one_axis_at_0_K_Å": {"Sr": 0.043, "Ac": 0.03, "H": 0.148, "S": 0.052}, "rms_displacement_by_axis_at_298_K_Å": {"Sr": {"c": 0.109, "perpendicular to c": 0.088}, "Ac": {"c": 0.083, "perpendicular to c": 0.073}, "H": {"c": 0.154, "perpendicular to c": 0.164}, "S": {"c": 0.097, "perpendicular to c": 0.084}}}, "ground_state": {"method": "r²SCAN", "program": "dft", "energy_above_hull_meV_per_atom": 50, "magnetic_order": "none"}, "notes_on_the_results": {"notes": ["The optical frequencies at Γ are without the shift of the longitudinal modes, which takes none above the highest.", "The zone's boundary is listed only where a wave doubles the cell. The softest mode there has 88% of its kinetic energy on Ac and 11% on S, and moves the atoms mostly perpendicular to c."]}, "run_times": {"this_property": ["r²SCAN single point (9 atoms, 256 k-points): 25 s on 4 vCPUs (Intel Xeon).", "r²SCAN single point, 55 runs: from 14 s (9 atoms, 256 k-points) to 4.8 min (36 atoms, 64 k-points) on 16 vCPUs (Intel Xeon), summing to 65 min.", "r²SCAN DFPT permittivity and Born charges with their ground state (9 atoms, 100 k-points, 240-point k-mesh for the field's response in a reduced basis, 576-point k-mesh for the sum of the electric susceptibility): 2.0 min on 16 vCPUs (Intel Xeon).", "phonopy, phonon spectrum and thermal properties from given force constants (9 atoms): 2 s on 4 vCPUs (AMD EPYC).", "phonopy, phonon density of states from given force constants (9 atoms): 2 s on 4 vCPUs (AMD EPYC).", "phonopy, phonon dispersion from given force constants (9 atoms): 2 s on 4 vCPUs (AMD EPYC).", "Together these used 18 vCPU-hours."]}}